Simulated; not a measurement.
{"formula": "InN", "space_group": "P6_3mc", "property": "refractive index and optical absorption", "method": {"name": "r²SCAN by independent particles, moved to HSE06's gap, without excitons, local fields, phonons or spin–orbit coupling", "program": "dft"}, "notes": ["Optical spectrum by independent particles, in the DFT code with r²SCAN, without excitons, local fields, phonons or spin–orbit coupling. Every transition is moved up by 0.61 eV, which makes the least direct gap 0.67 eV, as in HSE06. That is also its band gap."], "caution": "Some of these results are doubtful; see the notes after them.", "structure": {"cell": {"a": 3.548, "c": 5.722}, "sites": [["In", "2b", "1/3", "2/3", 0], ["N", "2b", "1/3", "2/3", 0.3794]], "relaxed_in": "r²SCAN", "starting_structure": "a measured one from the Crystallography Open Database"}, "values": {"refractive_index_at_589_nm": null, "onset_of_direct_absorption_at_1_per_μm_eV": null}, "measured": ["The measured electronic permittivity is 6.7, a mean over directions, by infrared spectroscopic ellipsometry, on a film (quoted by Wu et al., Physical Review B, 2002)."], "ground_state": {"method": "r²SCAN", "program": "dft", "energy_above_hull_meV_per_atom": 0, "magnetic_order": "none"}, "notes_on_the_results": {"notes": ["The unshifted direct gap is under 0.15 eV. The dipoles grow as one over that gap, and a shift doesn't shrink them, so the absorption near the edge can be far too high. So none of the figures in these notes is given as a value.", "The transition across r²SCAN's least direct gap, at Γ, is allowed: its Kane energy 2|p|²/m is 4.0 eV, as a mean over polarisations (6.0 across c and 0.00 along c). That is summed over the 2 transitions within about 0.03 eV of the lowest. Another strong one lies only 0.06 eV higher, and isn't counted.", "Averaged over polarisations, absorption reaches 1 per μm (10⁴ cm⁻¹) at 0.68 eV, which is 0.01 eV above the band gap of 0.67 eV, and 10 per μm at 1.89 eV. At 589 nm (2.10 eV) it is 11 per μm.", "The polarisations' onsets lie close together: their spread, from where one reaches 1 per μm to where all do, is 0.04 eV.", "Up to 8 eV, the mean ε₂ has peaks of 2.9 at 1.1 eV and 6.6 at 5.5 eV.", "With the ions held, the mean permittivity is 7.98 in the static limit, for a long-wave index of 2.82 and a birefringence of 0.008. At 589 nm the mean refractive index is 2.51 (2.50 across c and 2.54 along c), with a birefringence of 0.046. That photon's energy lies above the direct gap, so the index there is the real part of a complex one, and can change fast with the wavelength. The mean index doesn't rise from 656 nm to 486, where it is 2.55 and 2.47, so it has no Abbe number.", "Sunlight (AM1.5G) offers 61.1 mA/cm² above the band gap of 0.67 eV, of which a film 500 nm thick on a mirror, with no reflection at its front, absorbs 60.4. With only the radiative loss of a perfect absorber with that gap, the film's efficiency would be 22.3%.", "The shift exceeds the gap that it corrects, so the strength of the absorption near the edge is uncertain.", "The remaining notes are on the crystal's structure and ground state.", "In r²SCAN, a gap as narrow as this crystal's is often half the real one, or less."], "on_the_method": {"known_error": "Our tests don't cover a spectrum that fails its checks."}}, "run_times": {"this_property": ["HSE06 single point (4 atoms, 320 k-points): 9 s on 16 vCPUs (Intel Xeon).", "HSE06 single point with band energies (4 atoms, 320 k-points, bands at 3 k-points): 19 s on 16 vCPUs (Intel Xeon).", "r²SCAN single point with independent-particle optics, 2 runs (4 atoms, 1,152 k-points): 6 s (1 k-point for the optics, 6 empty bands) and 93 s (14 empty bands) on 4 vCPUs (Intel Xeon).", "Together these used 14 vCPU-minutes."]}}